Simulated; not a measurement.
{"formula": "La2Ga2Se", "space_group": "R-3m", "property": "relaxed structure and formation energy", "method": {"name": "r²SCAN+rVV10", "program": "dft", "known_error": "On compounds with a large volume per atom in our tests, it missed measured formation enthalpies by 0.06 eV per atom and volumes by 1.7% on average. Its competing phases and elements may have used any of our builds. Put on one zero, their energies agreed within 0.13 meV per atom in nine of ten, but about one magnetic run in fifty ended in another state."}, "notes": ["A learned potential took the relaxation's first steps, and DFT finished it. No distortion of lower symmetry was looked for, except any that an order of spins or orbitals brings, so the crystal may be unstable against one.", "The hull is built from a list of measured and predicted phases of these elements, in the same method. Most of those were relaxed by a learned potential and then loosely by DFT, which in a few left the potential's cell as it was.", "The states at the Fermi level are averaged over about 0.1 eV.", "The formation energy is relative to double hcp La, α-Ga and trigonal Se.", "Our list of phases has no other structure of this formula, so none was compared."], "structure": {"cell": {"a": 4.277, "c": 24.224}, "sites": [["La", "6c", 0, 0, 0.4096], ["Ga", "6c", 0, 0, 0.1767], ["Se", "3a", 0, 0, 0]], "relaxed_in": "r²SCAN+rVV10", "before_relaxation": {"source": "a calculated one from the Alexandria database", "space_group": "R-3m", "cell": {"a": 4.319, "c": 24.097}, "sites": [["La", "6c", 0, 0, 0.4086], ["Ga", "6c", 0, 0, 0.177], ["Se", "3a", 0, 0, 0]]}}, "values": {"formation_energy_eV_per_atom": -1.447, "energy_above_hull_meV_per_atom": 0, "cohesive_energy_eV_per_atom": 4.89, "band_gap_eV": 0.0, "states_at_fermi_level_per_eV_per_atom": 0.35, "unenhanced_sommerfeld_coefficient_mJ_per_K2_per_mol_of_atoms": 0.83, "density_g_per_cm3": 6.44, "volume_Å3_per_atom": 25.59, "magnetic_order": "none", "dimensions_of_bonding": 3, "is_polar": false, "nearest_neighbours_Å": {"Ga–Ga": 2.52, "La–Se": 3.08}, "neighbours": {"La": "3 Se at 3.08 Å and 6 Ga (3 at 3.14 and 3 at 3.47 Å)", "Ga": "3 Ga at 2.52 Å and 6 La (3 at 3.14 and 3 at 3.47 Å)", "Se": "6 La at 3.08 Å [SeLa₆ octahedron]"}, "lowest_mixture_of_other_formulas": [{"formula": "LaGa2", "space_group": "P6/mmm", "share_of_atoms": 0.6, "formation_energy_eV_per_atom": -0.825, "structure_is_from": "the Materials Project"}, {"formula": "LaSe", "space_group": "Fm-3m", "share_of_atoms": 0.4, "formation_energy_eV_per_atom": -2.274, "structure_is_from": "the Materials Project"}], "energy_above_that_mixture_meV_per_atom": -43}, "notes_on_the_results": {"notes": ["Through its 3 Se, La shares edges with 3 La, and corners with 9 La (La–Se–La 88 to 180°). That count leaves out Ga.", "The relaxed crystal is itself among the listed phases, one from Alexandria.", "No lower state came from starting with parallel spins."]}, "run_times": {"relaxation_and_ground_state": ["The learned potential PET-MAD, first guess at the structure, which DFT may not use (5 atoms): 9 s on 4 vCPUs (AMD EPYC).", "r²SCAN+rVV10 single point, 5 runs (5 atoms): from 6 s (256 k-points, light settings) to 14 s (722 k-points) on 4 vCPUs (AMD EPYC), summing to 46 s.", "r²SCAN+rVV10 relaxation (5 atoms, 392 k-points, 6 steps): 11 s on 16 vCPUs (AMD EPYC).", "r²SCAN+rVV10 single point with band energies (5 atoms, 392 k-points, bands at 180 k-points): 23 s on 4 vCPUs (AMD EPYC).", "Together these used 8.1 vCPU-minutes."]}}